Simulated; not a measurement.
{"formula": "Cu2ZnSiTeS3", "space_group": "Cm", "property": "Raman spectrum", "method": {"name": "harmonic modes at Γ, from force constants, Born charges and Raman tensors by perturbation theory in r²SCAN, with Placzek's formula for a powder's areas at 532 nm and 300 K, off resonance", "program": "The DFT code, with our own scripts for the modes, their symmetries and their areas", "known_error": "In our tests on 40 insulators, half of 110 measured Raman lines were met within 1.4%, and nine in ten within 7%; the line of largest area was the one that is measured strongest in 8 of 10 crystals (whose spectra we took from memory), and no efficiency was set against a measured one."}, "notes": ["Strongest means of largest area. Widths aren't calculated, and a narrow line may stand taller.", "Only a few kinds of bond are examined in naming a mode's motion, so it may also stretch others.", "The values leave out spin–orbit coupling.", "The remaining notes are on the crystal's structure and ground state.", "r²SCAN puts Cu's and Ag's filled d levels too high, so such a compound's gap is typically 0.6 to 1.1 eV too narrow, and can close."], "caution": "Some of these results are doubtful; see the notes after them.", "structure": {"cell": {"a": 7.723, "b": 7.565, "c": 6.612, "beta": 124.77}, "sites": [["Cu", "4b", 0, 0.2187, 0], ["Zn", "2a", 0.4912, 0, 0.46], ["Si", "2a", 0.9632, 0, 0.4617], ["Te", "2a", 0.3554, 0, 0.7403], ["S", "2a", 0.8618, 0, 0.7052], ["S", "4b", 0.3581, 0.2681, 0.2246]], "relaxed_in": "r²SCAN", "starting_structure": "a calculated one from the Open Quantum Materials Database"}, "values": {"lines_allowed_by_symmetry": 21, "strongest_line_cm-1": 324, "strongest_line_percent_of_area": 38, "strongest_line_efficiency_1e-9_per_cm_per_sr": 3000, "total_efficiency_1e-9_per_cm_per_sr": 8000, "lines": [{"frequency_cm-1": 73, "symmetry": "A′", "area_percent_of_strongest": 2, "kinetic_energy_and_motion": "Cu 49%, Zn 21%, Te 20%"}, {"frequency_cm-1": 76, "symmetry": "A″", "area_percent_of_strongest": 2, "kinetic_energy_and_motion": "Zn 49%, Cu 23%"}, {"frequency_cm-1": 86, "symmetry": "A″", "area_percent_of_strongest": 4, "kinetic_energy_and_motion": "Cu 85%"}, {"frequency_cm-1": 99, "symmetry": "A′", "area_percent_of_strongest": 6, "kinetic_energy_and_motion": "Cu 60%, Te 26%"}, {"frequency_cm-1": 113, "symmetry": "A′", "area_percent_of_strongest": 1, "kinetic_energy_and_motion": "Zn 58%, Cu 17%"}, {"frequency_cm-1": 115, "symmetry": "A″", "area_percent_of_strongest": "<1", "kinetic_energy_and_motion": "Cu 86%"}, {"frequency_cm-1": 149, "symmetry": "A′", "area_percent_of_strongest": 1, "kinetic_energy_and_motion": "Cu 66%, Te 27%"}, {"frequency_cm-1": 168, "symmetry": "A″", "area_percent_of_strongest": 8, "kinetic_energy_and_motion": "Cu 50%, Te 34%"}, {"frequency_cm-1": 186, "symmetry": "A′", "area_percent_of_strongest": 5, "kinetic_energy_and_motion": "Zn 54%, Te 25%"}, {"frequency_cm-1": 194, "symmetry": "A″", "area_percent_of_strongest": 11, "kinetic_energy_and_motion": "S 34%, Zn 21%, Te 19%"}, {"frequency_cm-1": 201, "symmetry": "A′", "area_percent_of_strongest": 4, "kinetic_energy_and_motion": "S 34%, Cu 23%, Te 22%"}, {"frequency_cm-1": 258, "symmetry": "A′", "area_percent_of_strongest": 45, "kinetic_energy_and_motion": "S 72%, Cu 15%; stretches Cu–S"}, {"frequency_cm-1": 261, "symmetry": "A″", "area_percent_of_strongest": 17, "kinetic_energy_and_motion": "S 93%; stretches Cu–S"}, {"frequency_cm-1": 269, "symmetry": "A″", "area_percent_of_strongest": 7, "kinetic_energy_and_motion": "S 85%"}, {"frequency_cm-1": 289, "symmetry": "A′", "area_percent_of_strongest": 9, "kinetic_energy_and_motion": "S 76%"}, {"frequency_cm-1": 295, "symmetry": "A′", "area_percent_of_strongest": 19, "kinetic_energy_and_motion": "S 90%"}, {"frequency_cm-1": 303, "symmetry": "A″", "area_percent_of_strongest": 18, "kinetic_energy_and_motion": "S 91%; stretches Cu–S"}, {"frequency_cm-1": 324, "symmetry": "A′", "area_percent_of_strongest": 100, "kinetic_energy_and_motion": "S 81%"}, {"frequency_cm-1": 418, "symmetry": "A′", "area_percent_of_strongest": 5, "kinetic_energy_and_motion": "Si 65%, S 32%"}, {"frequency_cm-1": 443, "symmetry": "A″", "area_percent_of_strongest": 2, "kinetic_energy_and_motion": "Si 60%, S 39%; stretches Si–S"}, {"frequency_cm-1": 479, "symmetry": "A′", "area_percent_of_strongest": "<1", "kinetic_energy_and_motion": "Si 62%, S 38%; stretches Si–S"}], "optical_modes_by_where_symmetry_allows_them": {"Raman and infrared": "12A′ + 9A″"}, "mean_electronic_permittivity": 7.71}, "ground_state": {"method": "r²SCAN", "program": "dft", "energy_above_hull_meV_per_atom": 50, "magnetic_order": "none"}, "notes_on_the_results": {"notes": ["In the vibration at 324 cm⁻¹, with the largest move of an atom taken as 0.1 Å, the first-order changes of length include +0.04 to +0.07 Å for Si–S (2.16 to 2.18 Å long, and changing most at 2.18), −0.07 to −0.01 Å for Cu–S (2.30 Å long), −0.07 to +0.08 Å for Zn–S (2.35 to 2.40 Å long) and +0.09 Å for Si–Te (2.49 Å long).", "For the three strongest lines, the sites with at least 15% of the kinetic energy are: S2 (52%) and S1 (29%) in the A′ line at 324 cm⁻¹; S2 (69%) and Cu (15%) in the A′ line at 258 cm⁻¹; S2 (76%) in the A′ line at 295 cm⁻¹. An element's sites are numbered in the structure's order.", "With a least direct gap of only 1.21 eV in r²SCAN, the Raman strengths are rough, and in our test a gap of 1.2 eV gave ZnO the wrong strongest line. They grow fast as a gap narrows, so any error in the gap shows in them, and a laser of 2.33 eV that is near the real gap, or above it, gives other strengths, by resonance.", "Polar modes are given at their transverse frequencies, with only the Raman area that is scattered within about 15 cm⁻¹ of those. Their longitudinal and oblique waves scatter at other frequencies, up to 501 cm⁻¹, and are left out of the lines, the total and the shares.", "A separate calculation of its harmonic spectrum, by frozen waves, found no imaginary mode at its own wavevectors."]}, "run_times": {"this_property": ["r²SCAN DFPT Γ-point phonons, permittivity and Born charges with their ground state (8 atoms, 128 k-points, further k-points of its own for the field's response): 55 s on 16 vCPUs (AMD EPYC).", "r²SCAN DFPT Raman tensors and χ⁽²⁾ with their ground state (8 atoms, 100 k-points, 567-point k-mesh for the density and further k-points of its own for the field's response): 9.6 min on 16 vCPUs (AMD EPYC).", "Together these used 2.8 vCPU-hours."]}}